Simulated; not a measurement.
{"formula": "ScMg2", "space_group": "P6/mmm", "property": "Bader charges", "method": {"name": "r²SCAN, with Bader's analysis of the density", "program": "our DFT code", "known_error": "In our tests on over 100 crystals, our DFT code's and VASP's mean charges of an element differed by 0.01 e in the median, and by about 0.3 e at most, in perchlorates, where our DFT code's match a calculation with all the electrons."}, "notes": ["A Bader charge is not an oxidation state: in a salt it's usually smaller, and in an alloy it also counts how the atoms share the space.", "Our own script averages the atoms' charges, and gives any maximum of the density on a bond between two like atoms of a non-metal or metalloid to those atoms.", "Electrons between the atoms, as in an electride, count as an atom's unless the density has a maximum there."], "caution": "Some of these results are doubtful; see the notes after them.", "structure": {"cell": {"a": 5.051, "c": 3.177}, "sites": [["Sc", "1a", 0, 0, 0], ["Mg", "2d", "1/3", "2/3", 0.5]], "relaxed_in": "r²SCAN", "starting_structure": "a calculated one from the Alexandria database"}, "values": {"mean_charges_e": {"Sc": 0.25, "Mg": null}, "mean_basin_volumes_Å3": {"Sc": 24.4, "Mg": 16.9}, "electrons_outside_the_atoms_per_formula_unit": null}, "ground_state": {"method": "r²SCAN", "program": "our DFT code", "energy_above_hull_meV_per_atom": 26, "magnetic_order": "ferromagnetic", "kind_of_order_is_decided_in_this_method": false}, "notes_on_the_results": {"notes": ["The density has maxima away from the nuclei, whose 1.27 electrons per formula unit belong to no atom.", "Some are so faint that a small change of the density could remove them. Mg has +0.51 e with them and about −0.12 without, so its charge is not settled.", "The basins leave out 17% of the cell, where the density is under 0.001 electrons per bohr³ or belongs to no atom.", "The remaining notes are on the crystal's structure and ground state.", "Another structure of this formula, one built by analogy in space group I4/mmm, lies 19 meV per atom below the crystal.", "The magnetic order is undecided, since the lowest states are too close to rank with confidence. DFT often gives a metal weak moments that the real one lacks, so this one's may not be real."]}, "run_times": {"this_property": ["Our DFT code, r²SCAN single point with Bader charges (3 atoms, 3,549 k-points, spin-polarised): 83 s on 4 vCPUs (Intel Xeon)."]}}